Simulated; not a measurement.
{"formula": "Mg3Pd4In", "space_group": "I4/mmm", "property": "surface energy and work function", "of": {"face": "(0 0 1)", "termination": "half a plane of MgIn, with 2 Pd at 1.62 Å beneath it as cut"}, "method": {"name": "r²SCAN on a slab", "program": "dft", "known_error": "In our r²SCAN tests, work functions were 0.2 eV too low on average and up to 0.7 (37 faces of 16 crystals), and five elements' mean surface energies within 21% of measurement; compounds' are untested."}, "notes": ["The surface stress is rough: in our test on one face of a metal, it went from 0.8 to 1.9 N/m with the mesh and the thickness.", "The cut leaves half of one plane on each side, and a face that ends in a whole plane can have very different values.", "The slab is bare and stoichiometric. A learned potential (PET-OMat) chose its cut and starting positions, from which r²SCAN relaxed it. A reconstruction may have been missed, and no other thickness was tried."], "structure": {"cell": {"a": 4.498, "c": 12.781}, "sites": [["Mg", "2a", 0, 0, 0], ["Mg", "4e", 0, 0, 0.2493], ["Pd", "8g", 0, 0.5, 0.1267], ["In", "2b", 0, 0, 0.5]], "relaxed_in": "r²SCAN", "starting_structure": "a calculated one from the Alexandria database", "slab": {"atoms": 32, "thickness_A": 12.8, "surface_cell": {"a": 6.36, "b": 6.36, "gamma": 90.0}}}, "values": {"surface_energy_J_per_m2": 1.52, "work_function_eV": 3.66, "tensile_surface_stress_averaged_over_directions_N_per_m": 1.9, "outer_atoms_move_out_from_slab_middle_A": {"Mg": -0.23, "In": -0.2}}, "ground_state": {"method": "r²SCAN", "program": "dft", "energy_above_hull_meV_per_atom": 4, "magnetic_order": "none"}, "notes_on_the_results": {"notes": ["The cut breaks 19.8 Mg–Pd (2.77 Å), 19.8 Pd–In (2.77 Å), 14.8 Mg–In (3.18 to 3.20 Å), 9.9 Pd–Pd (3.24 Å) and 4.9 Mg–Mg (3.19 Å) bonds per nm², for the two new faces together.", "Another cut of this face gives 1.56 J/m², as the mean of its two sides."]}, "run_times": {"this_property": ["The learned potential PET-OMat, first guess at the structure, which DFT may not use (8 atoms): 9 s on 4 vCPUs (AMD EPYC).", "The learned potential PET-OMat, screening and relaxations of candidate slabs, 3 runs (at most 112 atoms): from 36 s (1 face) to 3.1 min (14 faces) on 16 vCPUs (AMD EPYC), summing to 4.7 min.", "r²SCAN relaxation in a fixed cell, 5 runs (cell with vacuum, 4 steps): from 20 s (16 atoms, 81 k-points) to 96 s (48 atoms, 30 k-points) on 16 vCPUs, summing to 3.5 min.", "r²SCAN single point, 7 runs: from 22 s (32 atoms, 81 k-points, cell with vacuum) to 1.8 min (8 atoms, 2,349 k-points) on 16 vCPUs, summing to 5.8 min.", "r²SCAN single point, 3 runs: from 59 s (16 atoms, 169 k-points, cell with vacuum) to 80 s (8 atoms, 1,859 k-points) on 4 vCPUs, summing to 3.5 min.", "Together these used 4.0 vCPU-hours.", "These runs were for 5 cuts of its faces together."]}}